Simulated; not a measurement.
{"series": "Loss of an alkene from NEtMe in Sn(NEtMe)Z3, in the gas", "what_changes": "the ligand Z, which stays", "about": "These values are gathered from the members' own records, and the series may have further members that aren't given here. A pair of members is compared in the methods that have both. The methods disagree on it if two put it in opposite orders, each by more than any stated margin, and it's otherwise too close to tell if one is within that margin. Signs are counted likewise. A percentage is null where the mean size is within the margin. Agreement between methods doesn't show that they're right.", "quantities": [{"quantity": "the reaction's enthalpy at 298 K, in kJ/mol", "methods_and_checks": ["Single points, in Gaussian bases, on PBE0-D3(BJ) structures, with shared vibrational and spin–orbit terms. CCSD(T) is in a triple-zeta basis, with MP2's correction to quadruple zeta. A member may never have been made. The check that follows covers only the members that are marked as within it. On 16 measured enthalpies of reductive elimination (of H2, CH4, SiH4 or a halogen, mostly from groups 13 and 14), ωB97M-V is off by a mean of 11 kJ/mol (3.7%), and passes the marks that were set beforehand."], "members": [{"member": "SnH3(NEtMe) (Z = H)", "ωB97M-V": 78.3, "PBE0-D3(BJ)": 91.4, "r²SCAN-D4": 83.1, "ωB97M(2)": 80.6, "CCSD(T)": 75.6}, {"member": "SnMe3(NEtMe) (Z = Me)", "ωB97M-V": 79.8, "PBE0-D3(BJ)": 92.1, "r²SCAN-D4": 84.0, "ωB97M(2)": 81.6, "CCSD(T)": 76.7}, {"member": "SnCl3(NEtMe) (Z = Cl)", "ωB97M-V": 82.8, "PBE0-D3(BJ)": 95.9, "r²SCAN-D4": 87.5, "ωB97M(2)": 85.2, "CCSD(T)": 80.1}, {"member": "Sn(NEtMe)4 (Z = NEtMe, ethylmethylamido)", "ωB97M-V": 83.0, "PBE0-D3(BJ)": 93.5, "r²SCAN-D4": 85.3, "ωB97M(2)": 82.6}], "agreement": {"margin": 4.0, "all methods": {"on_each_member's_sign": {"agree": 4, "disagree": 0}, "on_each_pair's_order": {"agree": 1, "disagree": 0, "too_close_to_tell": 5}}, "PBE0-D3(BJ) against ωB97M-V": {"on_each_member's_sign": {"agree": 4, "disagree": 0}, "on_each_pair's_order": {"agree": 1, "disagree": 0, "too_close_to_tell": 5}, "mean_difference": 12.3, "mean_absolute_difference_as_percent_of_the_mean_size": 15.1, "mean_absolute_difference_in_changes_between_members_as_percent_of_their_mean_size": null}, "r²SCAN-D4 against ωB97M-V": {"on_each_member's_sign": {"agree": 4, "disagree": 0}, "on_each_pair's_order": {"agree": 1, "disagree": 0, "too_close_to_tell": 5}, "mean_difference": 4.0, "mean_absolute_difference_as_percent_of_the_mean_size": 4.9, "mean_absolute_difference_in_changes_between_members_as_percent_of_their_mean_size": null}, "ωB97M(2) against ωB97M-V": {"on_each_member's_sign": {"agree": 4, "disagree": 0}, "on_each_pair's_order": {"agree": 1, "disagree": 0, "too_close_to_tell": 5}, "mean_difference": 1.52, "mean_absolute_difference_as_percent_of_the_mean_size": 2.1, "mean_absolute_difference_in_changes_between_members_as_percent_of_their_mean_size": null}, "CCSD(T) against ωB97M-V": {"on_each_member's_sign": {"agree": 3, "disagree": 0}, "on_each_pair's_order": {"agree": 1, "disagree": 0, "too_close_to_tell": 2}, "mean_difference": -2.83, "mean_absolute_difference_as_percent_of_the_mean_size": 3.5, "mean_absolute_difference_in_changes_between_members_as_percent_of_their_mean_size": null}}}, {"quantity": "the saddle point's enthalpy over the separate reactants at 298 K, in kJ/mol", "methods_and_checks": ["Single points, in Gaussian bases, on PBE0-D3(BJ) structures, with shared vibrational and spin–orbit terms. CCSD(T) is in a triple-zeta basis, with MP2's correction to quadruple zeta. A member may never have been made. The check that follows covers only the members that are marked as within it. A check on 9 measured activation energies (of β-hydride elimination from alkyls of B, Al and Ga, and of the decay of SiH4, Si2H6 and GeH4) missed its marks, as only 5 gave a saddle in PBE0. With ωB97M-V added for such saddles, 9 of the same cases give one, and ωB97M-V is off by a mean of 10 kJ/mol (6.3%), and most on Si2H6, whose saddle lies under its products. Its changes between like molecules are 83% off, and too few are clear for a verdict."], "members": [{"member": "SnH3(NEtMe) (Z = H)", "ωB97M-V": 260.9, "PBE0-D3(BJ)": 250.0, "r²SCAN-D4": 242.6, "ωB97M(2)": 260.7, "CCSD(T)": 257.9}, {"member": "SnMe3(NEtMe) (Z = Me)", "ωB97M-V": 250.6, "PBE0-D3(BJ)": 242.2, "r²SCAN-D4": 238.2, "ωB97M(2)": 251.6, "CCSD(T)": 249.7}, {"member": "SnCl3(NEtMe) (Z = Cl)", "ωB97M-V": 291.6, "PBE0-D3(BJ)": 258.1, "r²SCAN-D4": 237.8, "ωB97M(2)": 283.9, "CCSD(T)": 272.9}, {"member": "Sn(NEtMe)4 (Z = NEtMe, ethylmethylamido)", "ωB97M-V": 264.6, "PBE0-D3(BJ)": 251.8, "r²SCAN-D4": 244.5, "ωB97M(2)": 261.1}], "agreement": {"margin": 4.0, "all methods": {"on_each_member's_sign": {"agree": 4, "disagree": 0}, "on_each_pair's_order": {"agree": 2, "disagree": 2, "too_close_to_tell": 2}}, "PBE0-D3(BJ) against ωB97M-V": {"on_each_member's_sign": {"agree": 4, "disagree": 0}, "on_each_pair's_order": {"agree": 5, "disagree": 0, "too_close_to_tell": 1}, "mean_difference": -16.4, "mean_absolute_difference_as_percent_of_the_mean_size": 6.1, "mean_absolute_difference_in_changes_between_members_as_percent_of_their_mean_size": 60.9}, "r²SCAN-D4 against ωB97M-V": {"on_each_member's_sign": {"agree": 4, "disagree": 0}, "on_each_pair's_order": {"agree": 2, "disagree": 2, "too_close_to_tell": 2}, "mean_difference": -26.2, "mean_absolute_difference_as_percent_of_the_mean_size": 9.8, "mean_absolute_difference_in_changes_between_members_as_percent_of_their_mean_size": 99.4}, "ωB97M(2) against ωB97M-V": {"on_each_member's_sign": {"agree": 4, "disagree": 0}, "on_each_pair's_order": {"agree": 5, "disagree": 0, "too_close_to_tell": 1}, "mean_difference": -2.6, "mean_absolute_difference_as_percent_of_the_mean_size": 1.2, "mean_absolute_difference_in_changes_between_members_as_percent_of_their_mean_size": 23.2}, "CCSD(T) against ωB97M-V": {"on_each_member's_sign": {"agree": 3, "disagree": 0}, "on_each_pair's_order": {"agree": 3, "disagree": 0}, "mean_difference": -7.53, "mean_absolute_difference_as_percent_of_the_mean_size": 2.8, "mean_absolute_difference_in_changes_between_members_as_percent_of_their_mean_size": 43.4}}}]}